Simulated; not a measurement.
{"formula": "Na10O3Br4", "space_group": "I4/mmm", "property": "Bader charges", "method": {"name": "r²SCAN, with Bader's analysis of the density", "program": "our DFT code", "known_error": "In our tests on over 100 crystals, our DFT code's and VASP's mean charges of an element differed by 0.01 e in the median, and by about 0.3 e at most, in perchlorates, where our DFT code's match a calculation with all the electrons."}, "notes": ["A Bader charge is not an oxidation state: in a salt it's usually smaller, and in an alloy it also counts how the atoms share the space.", "Our own script averages the atoms' charges, and gives any maximum of the density on a bond between two like atoms of a non-metal or metalloid to those atoms.", "The remaining notes are on the crystal's structure and ground state.", "The gap in r²SCAN is typically 20 to 30% too narrow, by our tests."], "structure": {"cell": {"a": 4.517, "c": 32.961}, "sites": [["Na", "4c", 0, 0.5, 0], ["Na", "4e", 0, 0, 0.069], ["Na", "4e", 0, 0, 0.2062], ["Na", "8g", 0, 0.5, 0.1378], ["O", "2a", 0, 0, 0], ["O", "4e", 0, 0, 0.138], ["Br", "4e", 0, 0, 0.2949], ["Br", "4e", 0, 0, 0.4312]], "relaxed_in": "r²SCAN", "starting_structure": "a calculated one from the Alexandria database"}, "values": {"mean_charges_e": {"Na": 0.85, "O": -1.61, "Br": -0.91}, "mean_basin_volumes_Å3": {"Na": 9.5, "O": 21.5, "Br": 44.2}}, "ground_state": {"method": "r²SCAN", "program": "our DFT code", "energy_above_hull_meV_per_atom": 1, "magnetic_order": "none"}, "run_times": {"this_property": ["Our DFT code, r²SCAN single point with Bader charges (17 atoms, 128 k-points): 30 s on 4 vCPUs (Intel Xeon)."]}}